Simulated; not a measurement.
{"formula": "Mg3In8", "space_group": "C2/m", "property": "orbital make-up of the electronic states", "method": {"name": "r²SCAN, with Löwdin's projections of the states", "program": "our DFT code", "known_error": "In our tests on 61 crystals, our DFT code and VASP agreed within 0.05 eV on a centre and 1 point on a share nine times in ten, but another choice of orbitals often changes a share by 10 to 60% of itself, and typically moves a centre by 0.1 eV, or by 0.3 for an early metal's d and 0.7 for a metal's p."}, "notes": ["Our DFT code projects the states on free atoms' orbitals, made orthogonal by Löwdin's method, and our own script averages over energy, so counts and shares are approximate.", "A shell's centre is the mean energy of the middle 80% of its filled states, over all its element's atoms, and its marks are the means around their 10% and 90% points. Its count includes its share of the bonds, so a formally empty shell has one too.", "Energies are from the Fermi level, and states are counted down to −17 eV. A shell may have gaps between its marks, so its centre is a mean and needn't be a level. Weight in a distant band can pull a mark far out, and the centre too.", "Densities of states are of both spins, and are converged to about 5%, except beside narrow peaks and in dips. Those at the Fermi level are averaged over about 0.1 eV, so beside a steep edge they take in its tail.", "The rest of the states lies in shells that aren't named, such as most elements' outer s, or in no orbital, as between the atoms. Most metals' empty p shells aren't projected on, so their neighbours' counts and shares take in part of that weight.", "These states are calculated without spin–orbit coupling, which would split In 5p."], "structure": {"cell": {"a": 10.419, "b": 4.515, "c": 11.73, "beta": 104.87}, "sites": [["Mg", "2a", 0, 0, 0], ["Mg", "4i", 0.0936, 0, 0.6376], ["In", "4i", 0.1797, 0, 0.2745], ["In", "4i", 0.2739, 0, 0.9097], ["In", "4i", 0.3679, 0, 0.5449], ["In", "4i", 0.4529, 0, 0.1815]], "relaxed_in": "r²SCAN", "starting_structure": "a calculated one from the Alexandria database"}, "values": {"filled_shells": {"In 5s": {"electrons_per_atom": 1.3, "centre_eV": -4.93, "lower_mark_eV": -8.6, "upper_mark_eV": -1.0}, "In 5p": {"electrons_per_atom": 2.1, "centre_eV": -3.42, "lower_mark_eV": -7.5, "upper_mark_eV": -0.6}}, "states_at_the_fermi_level_per_eV_per_atom": 0.38, "mean_states_per_eV_per_atom_in_ranges_from_the_fermi_level": {"−1.5 to 0 eV": 0.39, "−0.3 to 0 eV": 0.39, "0 to 0.3 eV": 0.39, "0 to 1.5 eV": 0.43}, "shares_at_the_fermi_level_percent": {"In 5p": 60, "In 5s": 26, "the rest": 14}, "states_at_the_fermi_level_per_eV_per_atom_of_its_element": {"In 5s": 0.14, "In 5p": 0.32}}, "ground_state": {"method": "r²SCAN", "program": "our DFT code", "energy_above_hull_meV_per_atom": 25, "magnetic_order": "none"}, "notes_on_the_results": {"notes": ["Within 1.5 eV of the Fermi level the density of states, per eV and atom and averaged over about 0.1 eV, is highest (0.48) at +1.20 eV. Within 1.5 eV of the Fermi level it is lowest (0.36) at −1.25 eV."]}, "run_times": {"this_property": ["Our DFT code, r²SCAN single point with density of states (11 atoms, 243 k-points, 1,536-point k-mesh for the density of states): 42 s on 16 vCPUs (AMD EPYC)."]}}